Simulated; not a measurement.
{"formula": "CaFeTi2O6", "space_group": "P4_2/nmc", "property": "electronic permittivity and Born charges", "method": {"name": "HSE06 perturbation theory, with the ions held, on the structure from r²SCAN+U (U = 2.5 eV on Fe and 1.4 eV on Ti), in its magnetic order", "program": "dft", "known_error": "In our tests of HSE06 on 15 magnetic insulators, beside four in which it gave no value or didn't finish, the electronic permittivity was typically 6% from the measured one, and no crystal's mean error was much over 10%, except in two compounds of Eu, whose values were 20 and 51% too high."}, "notes": ["The indices and the reflectance, at normal incidence, hold well below the gap and above the vibrations, and the polarisability is by Clausius and Mossotti's relation. A single permittivity is a mean over directions, and the single index and the reflectance follow from the mean electronic permittivity. The principal indices are listed lowest first, and the birefringence is their spread.", "Tensors have x along a and y in the plane of a and b, and a Born tensor is that of the atom at its site's listed position, with a row for each direction of the field. An element's sites are numbered in the structure's order.", "The remaining notes are on the crystal's structure and ground state.", "In our tests on oxides, the gap in r²SCAN with a U missed measured ones by 0.5 eV on average, and was about as often too wide as too narrow.", "r²SCAN+U can choose the wrong magnetic order, or give one to a crystal that really has none."], "caution": "Some of these results are doubtful; see the notes after them.", "structure": {"origin_choice": 2, "cell": {"a": 7.495, "c": 7.582}, "sites": [["Ca", "4d", 0.25, 0.25, 0.2227], ["Fe", "2a", 0.75, 0.25, 0.75], ["Fe", "2b", 0.75, 0.25, 0.25], ["Ti", "8e", 0, 0, 0], ["O", "8f", 0.0569, 0.9431, 0.25], ["O", "8g", 0.25, 0.0561, 0.9636], ["O", "8g", 0.25, 0.5418, 0.5726]], "relaxed_in": "r²SCAN+U (U = 2.5 eV on Fe and 1.4 eV on Ti)", "starting_structure": "a calculated one from the Materials Project"}, "values": {"electronic_permittivity": 5.57, "refractive_index": 2.36, "principal_refractive_indices": [2.342, 2.368, 2.368], "birefringence": 0.026, "reflectance_below_the_gap": 0.164, "electronic_polarisability_Å3_per_formula_unit": 15.3, "electronic_permittivity_tensor": [[5.61, 0, 0], [0, 5.61, 0], [0, 0, 5.48]], "born_charges_e": [{"site": "Ca", "mean": 2.41, "tensor": [[2.54, 0, 0], [0, 2.22, 0], [0, 0, 2.48]]}, {"site": "Fe1", "mean": 2.51, "tensor": [[2.88, 0, 0], [0, 2.88, 0], [0, 0, 1.76]]}, {"site": "Fe2", "mean": 2.31, "tensor": [[2.15, 0, 0], [0, 2.15, 0], [0, 0, 2.63]]}, {"site": "Ti", "mean": 6.62, "tensor": [[7.11, 0.29, -0.37], [-0.47, 6.32, 0.72], [0.68, -0.49, 6.43]]}, {"site": "O1", "mean": -2.94, "tensor": [[-2.02, 0.29, 0.05], [0.29, -2.02, 0.05], [0.01, 0.01, -4.76]]}, {"site": "O2", "mean": -3.08, "tensor": [[-5.43, 0, 0], [0, -1.84, -0.07], [0, 0.16, -1.97]]}, {"site": "O3", "mean": -3.02, "tensor": [[-4.81, 0, 0], [0, -2.19, -0.36], [0, -0.08, -2.04]]}]}, "ground_state": {"method": "r²SCAN+U", "program": "dft", "energy_above_hull_meV_per_atom": 11, "magnetic_order": "ferromagnetic", "kind_of_order_is_decided_in_this_method": false}, "notes_on_the_results": {"notes": ["Where the gap without exact exchange is narrow or closed, as it is here, HSE06's electronic permittivity can be far off.", "The structure's stability wasn't tested in HSE06. In r²SCAN+U a vibration at Γ is imaginary, at 54i cm⁻¹.", "The remaining notes are on the crystal's structure and ground state.", "The magnetic order is undecided, since the lowest states are too close to rank with confidence.", "The gap depends on the order: in r²SCAN+U and on the same k-points, another state, with opposed spins and no net moment, has a gap that is 0.10 eV wider."]}, "run_times": {"this_property": ["HSE06 single point (40 atoms, 3×3×3 k-mesh, spin-polarised): 8.6 min on 16 vCPUs (AMD EPYC).", "HSE06 DFPT permittivity and Born charges with their ground state (40 atoms, 3×3×3 k-mesh, further k-points of its own for the field's response, spin-polarised): 14 min on 32 vCPUs (AMD EPYC).", "Together these used 10 vCPU-hours."]}}